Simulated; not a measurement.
{"formula": "LaZrGe", "space_group": "I4/mmm", "property": "optical response and colour of a metal", "method": {"name": "r²SCAN", "program": "dft", "known_error": "In our tests on 21 metals, its reflectance near 633 nm missed the measured one by 4 percentage points in the median, but by 19 to 28 in copper, TiN and AuAl₂, and in an earlier test by 38 in VN."}, "notes": ["The spectrum is that of independent particles, without local fields or spin–orbit coupling. The free electrons' damping isn't calculated, but taken as 0.1 eV. The transitions between bands are smeared by 0.1 eV, and their lifetimes, which would smooth peaks and dips, are left out.", "A reflectance is a flat surface's at normal incidence, and the colour is that of its mirror reflection in daylight. They and ε are means over polarisations. The film is free-standing and has that mean ε, and the sunlight is AM1.5G. The sphere is far smaller than the wavelength, and a value for a range is a mean over photon energy.", "These are the figures of the magnetic order that is given, and can change much with that order. The plasma energy and colour can be far off if the moments are false. r²SCAN misplaces the f levels of La, so the transitions from or to them are unreliable.", "The lowest plasmon is taken as the first energy at which ε₁ rises through zero with an ε₂ under 2, or under 5 if that zero is sharp. The strongest peak of energy loss can lie far higher. Over 8 eV ε₁ often grazes zero, so the plasmon can be many eV wide, and another zero could have counted. Its energy hasn't been tested against measurement.", "The remaining notes are on the crystal's structure and ground state.", "r²SCAN can give a metal moments that are too large, or that the real one lacks, and can choose the wrong order."], "structure": {"cell": {"a": 4.303, "c": 16.856}, "sites": [["La", "4e", 0, 0, 0.1773], ["Zr", "4c", 0, 0.5, 0], ["Ge", "4e", 0, 0, 0.3821]], "relaxed_in": "r²SCAN", "starting_structure": "a guess, made by putting other elements into a structure that a learned potential had relaxed, and scaling its cell"}, "values": {"unscreened_plasma_energy_of_free_electrons_eV": 2.98, "least_unscreened_plasma_energy_over_polarisations_eV": 1.76, "polarisation_of_plasmon_and_onset": "across c", "lowest_plasmon_eV": 14.2, "interband_onset_eV": null, "reflectance_percent": {"450 nm": 42, "550 nm": 45, "633 nm": 48, "650 nm": 48}, "permittivity_at_633_nm": {"ε1": 2.7, "ε2": 17}, "interband_ε2": {"0.5 eV": 29, "0.75 eV": 22, "1 eV": 20, "1.25 eV": 21, "1.5 eV": 20, "2 eV": 16, "3 eV": 13, "5 eV": 8.1}, "colour_CIELAB": {"L*": 73, "a*": 3, "b*": 3, "C*": 4}, "sunlight_absorbed_by_an_opaque_piece_percent": 51, "daylight_through_a_10_nm_film_percent": 31, "width_of_hyperbolic_range_eV": 0.0, "absorption_of_a_small_sphere_in_water_um2_per_um3": {"400 to 700 nm": 15, "700 to 1350 nm": 5.8}, "mean_interband_ε2_from_800_to_2500_nm": 22}, "ground_state": {"method": "r²SCAN", "program": "dft", "energy_above_hull_meV_per_atom": 38, "magnetic_order": "ferromagnetic"}, "notes_on_the_results": {"notes": ["The free electrons' plasma energy is 2.98 eV (3.4 across c and 1.8 along c). The plasmon is given for light polarised across c, where the crystal conducts best. That polarisation's ε₁ first rises through zero at 0.90 eV, but with an ε₂ of 19 that is too damped to count as a plasmon. The lowest zero that is sharp, or has little loss, is the plasmon at 14.20 eV.", "For light polarised across c, the ε₂ of the transitions between bands is already over 1 at 0.3 eV, the lowest energy that is looked at, so no onset is given. A clear window, in which it stays under 1 just above the plasmon, is looked for only where the plasmon lies under 5 eV.", "At 633 nm, depending on the polarisation, it reflects 46% across c and 52% along c, a contrast of 6 points.", "The absorption of a small sphere of it in water has no strong, clear peak between 0.5 and 5 eV, but rises to 54 μm² per μm³ by 5 eV. The sphere's plasmon needs ε₁ near −3.5 and a small ε₂.", "From 4.80 eV to 5.86 eV, ε₁ is negative for one polarisation and positive for another, and that is the widest of several such stretches. But to count as hyperbolic it has to be larger in size than ε₂ in both, and no such range is 0.05 eV wide. Within that stretch it comes nearest at 5.44 eV, where ε is −1.6 + 9.0i across c and 0.90 + 7.4i along c."]}, "run_times": {"this_property": ["r²SCAN single point with independent-particle optics (6 atoms, 576 k-points, 118 bands, k·p interpolation between the k-points, spin-polarised): 2.6 min on 4 vCPUs (Intel Xeon)."]}}